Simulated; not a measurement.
{"formula": "Bi12SiO20", "space_group": "I23", "property": "vacancy", "of": {"defect": "Bi vacancy", "charge": 0}, "method": {"name": "r²SCAN supercell, relaxed in a fixed cell", "program": "dft", "known_error": "In 25 pure metals the vacancy's energy was 0.3 eV from the measured one on average and up to 1.1 eV off, and five vacancies other than O's in compounds with a gap were 0.2 to 1.1 eV too low; no alloy or metallic compound was checked, and of magnetic compounds only two oxides, whose O vacancies were 0.3 and 0.9 eV too high."}, "notes": ["It is in a supercell of 66 atoms that repeats every 10.1 Å.", "In the compound the chemical potential of Bi is at most its element's, and wherever it is lower, the vacancy costs less by as much.", "Only the neutral defect was calculated, though in a crystal with a gap a charged one may cost less.", "The values leave out spin–orbit coupling.", "The remaining notes are on the crystal's structure and ground state.", "With spin–orbit coupling a gap in r²SCAN is usually too narrow, so it needn't be nearer the real one than the gap without."], "caution": "The crystal's structure or ground state is in some doubt; see the notes after the results.", "structure": {"cell": {"a": 10.147}, "sites": [["Bi", "24f", 0.0162, 0.1759, 0.3178], ["Si", "2a", 0, 0, 0], ["O", "8c", 0.1972, 0.1972, 0.1972], ["O", "8c", 0.4061, 0.4061, 0.4061], ["O", "24f", 0.0136, 0.3667, 0.7503]], "relaxed_in": "r²SCAN", "starting_structure": "a measured one from the Crystallography Open Database"}, "values": {"formation_energy_with_its_atom_put_in_its_element_eV": 5.52, "the_same_with_no_atom_moved_eV": 8.3, "element_as": "rhombohedral Bi (space group R-3m)", "change_of_net_moment_muB": 1.0}, "ground_state": {"method": "r²SCAN", "program": "dft", "energy_above_hull_meV_per_atom": 0, "magnetic_order": "none"}, "notes_on_the_results": {"notes": ["Relaxing moves the nearest atoms: 3 O by between 0.41 Å inwards and 0.39 Å outwards. That counts only the distance from the site, and the whole move is up to 0.87 Å. The distances that shorten by 0.4 Å or more, to under 3.6 Å, are 1 O–O from 2.80 to 1.33 Å, 2 Bi–O from 2.64 to 2.19 Å and 1 Bi–O from 3.09 to 2.52 Å.", "The crystal's gap in r²SCAN is 2.91 eV, and the vacancy leaves 1.0 electrons in it, about 0.6 eV above the valence band, and 1.0 empty states in it, about 1.6 eV above the valence band. Further filled levels lie up to about 0.2 eV above the valence band.", "A learned potential (PET-OMat) gave DFT its first guess. It also pushed the atoms around this vacancy to look for other minima, and the lowest that it reached in that way led DFT to a higher form. Four further starting structures for DFT had a new bond between two of the vacancy's anions. One of those gave the lowest form. Also relaxed: the same site from its first guess, 0.12 eV higher (its largest move is O's 1.90 Å and its shortest new contact is Bi–O at 2.03 Å); the same site from a pushed guess, 0.33 eV higher (its largest move is O's 1.55 Å and its shortest new contact is O–O at 1.32 Å); the same site from a starting structure with bonded anions, 0.62 eV higher (its largest move is O's 1.34 Å and its shortest new contact is O–O at 1.31 Å); the same site from the undistorted crystal, 0.94 eV higher; the same site from a starting structure with bonded anions, 1.37 eV higher.", "The remaining notes are on the crystal's structure and ground state.", "The ground state's band edges weren't searched for again with spin–orbit coupling, so its gap with that may be too wide.", "Without spin–orbit coupling, a wide gap in r²SCAN of an oxide of Bi is typically within about 10% of the measured edge of absorption."]}, "run_times": {"this_property": ["The learned potential PET-OMat, relaxations of a supercell with a vacancy (65 atoms, 1 defect position): 81 s on 16 vCPUs (Intel Xeon).", "r²SCAN relaxation in a fixed cell, 15 runs (2×2×2 k-mesh): from 52 s (66 atoms, 6 steps) to 3.6 min (65 atoms, 25 steps) on 16 vCPUs (AMD EPYC), summing to 28 min.", "r²SCAN single point, 18 runs (65 atoms, spin-polarised): from 34 s (2×2×2 k-mesh) to 2.9 min (3×3×3 k-mesh) on 16 vCPUs, summing to 19 min.", "r²SCAN single point, 2 runs (33 atoms): 11 s (16 k-points) and 19 s (54 k-points) on 4 vCPUs (AMD EPYC).", "Together these used 13 vCPU-hours.", "Its runs, timed or not, include those on the perfect crystal, but not any shared ones behind its element's energy."]}}